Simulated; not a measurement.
{"formula": "YSc3O6", "space_group": "Ia-3", "property": "point defect", "of": {"defect": "Mn on Sc's site"}, "method": {"name": "r²SCAN supercell at one k-point, searched from several starting structures in PBEsol, corrected for its size, and set against HSE06's band edges", "program": "VASP 6.6.1, with our DFT code for the band edges and the permittivity, and pydefect 0.10.1 for the correction", "known_error": "Twenty-nine levels of Ti to Cu, nearly all in tetrahedral semiconductors, were 0.2 eV from measured ones on average, but both in gaps of over 3.5 eV were 0.8 too high; formation energies were 0.5 eV off for Schottky and Frenkel pairs, nearly all in halides, and a like calculation of neutral oxygen vacancies was 0.8 eV off."}, "notes": ["The remaining notes are on the crystal's structure and ground state.", "The gap in r²SCAN is typically 20 to 30% too narrow, by our tests."], "caution": "Some of these results are doubtful; see the notes after them.", "structure": {"cell": {"a": 10.032}, "sites": [["Y", "8a", 0, 0, 0], ["Sc", "24d", 0.2804, 0, 0.25], ["O", "48e", 0.1022, 0.1484, 0.6318]], "relaxed_in": "r²SCAN", "starting_structure": "an ordered model of a disordered alloy, made by putting other elements into a structure from the Materials Project or the Crystallography Open Database and relaxing it with the learned potential PET-OMat"}, "values": {"host_band_gap_eV": 5.41, "stable_charges": [2, 1, 0, -1], "further_charges_may_be_stable": true, "transition_levels": [{"charges": "+2/+1", "above_valence_band_eV": 0.55, "below_conduction_band_eV": 4.87}, {"charges": "+1/0", "above_valence_band_eV": 2.19, "below_conduction_band_eV": 3.22}, {"charges": "0/-1", "above_valence_band_eV": 2.89, "below_conduction_band_eV": 2.52}], "formation_energy_with_fermi_level_at_valence_band_top_eV": {"+2": -1.85, "+1": -1.31, "0": 0.88, "-1": 3.77}, "formation_energy_with_fermi_level_in_mid_gap_eV": 0.88, "growth_for_these_energies": {"favours_the_defect": "most", "chemical_potentials_from_elements_at_0_K_eV": {"Mn": -0.47, "Sc": -4.63}, "in_equilibrium_with": ["the phases into which the crystal would decompose, in its place", "solid Sc₂O₃ from the Materials Project", "solid Y₃ScO₆ (structure by analogy)", "solid YMnO₃ from the Materials Project"]}, "unpaired_electrons": {"+2": 2, "+1": 3, "0": 4, "-1": 5}, "capture_of_a_carrier": {"charge_before": -1, "captures": "hole", "zero_phonon_line_eV": 2.89, "relaxation_energy_eV": 1.25, "mean_phonon_energy_meV": 56, "huang_rhys_factor": 22.5, "classical_barrier_to_nonradiative_capture_eV": 0.54, "emission_peak_if_radiative_eV": 1.64, "emission_width_at_300_K_eV": 0.7}}, "ground_state": {"method": "r²SCAN", "program": "our DFT code", "energy_above_hull_meV_per_atom": 33, "magnetic_order": "none"}, "notes_on_the_results": {"notes": ["Charges from +4 to −2 were calculated, in a supercell of 80 atoms whose images lie 10.0 Å apart. There, at one mean-value k-point, away from Γ, VASP relaxed 52 defect structures with PBEsol, and then, with r²SCAN, the best at each charge that the defect held. A relaxation stops, often at its first step in the second functional, once it is predicted to gain under 4 meV more in the first or 8 meV in the second, and that gain is counted. One that runs out of steps may have up to 50 meV left. The size correction (after Kumagai and Oba) uses a static permittivity of 17.1.", "Aligned by the mean electrostatic potential, HSE06's valence-band top lies 0.69 eV below r²SCAN's, and its conduction-band bottom 0.54 eV above r²SCAN's, whose gap is 4.19 eV with the supercell's settings. Unless it is said below, a deep level stays put while those edges move, so its depth changes by that edge's shift.", "With r²SCAN, VASP also ran the states that are stable or nearly so in a larger supercell, of 160 atoms whose images lie 14.2 Å apart, but at a charge of +3, a carrier that was held in the first cell didn't stay localised there. So they all keep the first cell's energies, of which that state's is less sure than usual.", "At a charge of +3, with one unpaired electron and 65% of the atoms' spin on one Mn, it has 6 O at 1.74 to 2.28 Å, where Sc had 6 O at 2.08 to 2.24 Å. At a charge of +2, with two unpaired electrons and 89% of the atoms' spin on one Mn, it has 6 O at 1.81 to 2.24 Å, where Sc had 6 O at 2.08 to 2.24 Å. At a charge of +1, with three unpaired electrons and 95% of the atoms' spin on one Mn, it has 6 O at 1.92 to 2.06 Å, where Sc had 6 O at 2.08 to 2.24 Å. At a charge of 0, with four unpaired electrons and 95% of the atoms' spin on one Mn, it has 6 O at 1.91 to 2.26 Å, where Sc had 6 O at 2.08 to 2.24 Å. At a charge of −1, with five unpaired electrons and 95% of the atoms' spin on one Mn, it has 6 O at 2.10 to 2.39 Å, where Sc had 6 O at 2.08 to 2.24 Å.", "These energies put the crystal 33 meV per atom above its competing phases of other formulas, so it is taken as level with them, which narrows the chemical potentials' range or fixes them.", "At a charge of −1 the defect can capture a hole from the valence-band top, which frees 2.89 eV. The atoms then move, by 2.4 amu^½ Å in mass-weighted distance, and give 1.25 eV to phonons, so the emission peaks at 1.64 eV. Of that relaxation, 0.33 eV is the correction for the cell's size, mostly for the ions' polarisation beyond it. The motion and its forces are only those within the cell. By the forces that set off that motion, the phonons' mean energy is 56 meV, and so the Huang–Rhys factor is 22. That makes the band 0.62 eV wide at half its height in the cold, and 0.70 eV at 300 K. The two states' parabolas cross 0.54 eV up, which is the classical barrier to capture without light. Any error in HSE06's gap passes into these energies. Stiff modes rule the phonons' mean energy, so the Huang–Rhys factor is a lower bound. This isn't the light of a transition within Mn's own d or f shells, which wasn't calculated. The hole is taken from its band's edge, though by this method it first traps itself in this crystal, by 0.48 eV, which would lower the zero-phonon line by as much. In our tests in GaN, this method's emission peaks were 0.15 to 0.9 eV too low.", "Where Mn has a partly filled d or f shell, its levels are less sure, since r²SCAN misplaces such a shell. At a charge of +4 a state with two unpaired electrons lay lowest in PBEsol, but had some of its charge in a band. So the one that was kept, with no unpaired electrons, may be an excited state, and that charge more stable than it seems.", "At a charge of +3, but for the move of the valence-band top to HSE06's, holes are bound hardly more deeply than in the perfect crystal, if at all, and may lie on the host. So that charge isn't counted. Whether a charge more positive than +2 is stable isn't known, since that turns on an energy that this method can't give.", "These numbers aren't settled, and are only for information. With the Fermi level at the valence-band top, the formation energy came out at −1.49 eV at a charge of +4 and −1.99 eV at +3. Counted from the valence-band top, the runs put the level (+3/+2) at 0.14 eV.", "O₂ is taken as no richer than at 1000 K and 1 bar, and all else is at 0 K. Elemental Mn is taken as antiferromagnetic, body-centred cubic δ-Mn. That came out below α-Mn, the real form at room temperature, in the collinear magnetic orders that we calculated. With the Fermi level less than 1.31 eV above the valence-band top, or less than 1.65 eV below the conduction-band bottom, its energy is below zero, so it would form until it had pushed the Fermi level back.", "The level (+2/+1) lies inside r²SCAN's own valence band, and would leave the gap if it moved with that edge to HSE06's. By this method, the last hole at a charge of +2 is bound hardly more deeply, if at all, than one that traps itself in the perfect crystal, which gains 0.48 eV with its self-interaction avoided. So it may belong or pass to the host, and that charge may not be stable. Only the nearest neighbours are listed, so longer bonds may be left out. HSE06 often makes so wide a gap too narrow, by a few tenths of an eV or, in the widest, by over 2 eV, so levels may lie further from one edge or both than is given, and one just inside the true gap may be missed. The edges' error also passes into the formation energies of charged states, and of those with a shallow or localised carrier."]}, "run_times": {"this_property": ["Our DFT code, r²SCAN single point (40 atoms, 3×3×3 k-mesh): 6 s on 16 vCPUs (AMD EPYC).", "Our DFT code, HSE06 single point with band energies (40 atoms, 3×3×3 k-mesh, bands at 4 k-points): 2.9 min on 16 vCPUs (AMD EPYC).", "Our DFT code, r²SCAN single point with band energies (40 atoms, 32 k-points, bands at 4 k-points): 40 s on 4 vCPUs (Intel Xeon Platinum 8259CL).", "Our DFT code, r²SCAN DFPT Γ-point phonons, permittivity and Born charges with their ground state (40 atoms, 3×3×3 k-mesh, further k-points of its own for the field's response): 1.7 min on 16 vCPUs (AMD EPYC).", "pydefect, finite-size charge corrections, 55 runs: 2 to 4 s each on 4 vCPUs, summing to 2.3 min.", "Its runs, timed or not, include those on the perfect crystal, and any on an element, but not those behind its hull of competing phases."]}}